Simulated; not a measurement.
{"formula": "CdMn2Cl6", "space_group": "C2/m", "property": "magnetic ground state among collinear orders", "method": {"name": "r²SCAN+U+rVV10 (U = 1.7 eV on Mn)", "program": "dft", "known_error": "On oxides and halides with a U in our tests, it told rightly whether a magnet has a net moment or is an antiferromagnet in 158 of 184, missed measured ordered moments by 0.3 μB on average, and gave an order to 10 of 11 that really have none. Its competing phases and elements may have used any of our builds. Put on one zero, their energies agreed within 0.13 meV per atom in nine of ten, but about one magnetic run in fifty ended in another state."}, "notes": ["The moments are spins alone, and a site's is that within a sphere whose radius is about 0.4 of its atom's shortest bond.", "A label such as Cl1 counts that element's sites, in the structure's order.", "In our tests on five chlorides and bromides, the gap in r²SCAN with a U was up to 1.5 eV too narrow."], "caution": "Some of these results are doubtful; see the notes after them.", "structure": {"cell": {"a": 15.867, "b": 3.736, "c": 7.261, "beta": 100.49}, "sites": [["Cd", "2a", 0, 0, 0], ["Mn", "4i", 0.332, 0, 0.6649], ["Cl", "4i", 0.1686, 0, 0.0958], ["Cl", "4i", 0.1694, 0, 0.5761], ["Cl", "4i", 0.4954, 0, 0.7452]], "relaxed_in": "r²SCAN+U+rVV10 (U = 1.7 eV on Mn)", "starting_structure": "a calculated one from the Alexandria database"}, "values": {"magnetic_order": "antiferromagnetic", "kind_of_order_is_decided_in_this_method": false, "net_moment_μB_per_formula_unit": 0.0, "site_moments_μB": {"Mn": [4.5, -4.5], "Cl1": [0.05, -0.05], "Cl2": [0.08, -0.08]}, "list_of_orders": [{"order": "the ground state's order (spins opposed in none of the Mn–Mn pairs at 3.70 Å, none at 6.21 Å and all at 6.23 Å)", "energy_meV_per_magnetic_atom": -0.5}, {"order": "spins opposed in none of the Mn–Mn pairs at 3.70 Å, all at 6.21 Å and none at 6.23 Å", "energy_meV_per_magnetic_atom": -0.5}, {"order": "spins opposed in none of the Mn–Mn pairs at 3.70 Å, all at 6.21 Å and all at 6.23 Å", "energy_meV_per_magnetic_atom": -0.4}, {"order": "parallel spins", "energy_meV_per_magnetic_atom": 0}, {"order": "spins opposed in all of the Mn–Mn pairs at 3.70 Å, none at 6.21 Å and none at 6.23 Å", "energy_meV_per_magnetic_atom": 1.1}]}, "ground_state": {"method": "r²SCAN+U+rVV10", "program": "dft", "energy_above_hull_meV_per_atom": 3}, "notes_on_the_results": {"notes": ["By their coarse meshes of k-points, the list's energies can be several meV off.", "The magnetic order is undecided, since the lowest states are too close to rank with confidence. One of them has a net moment of 10.0 μB per formula unit, and the values are for another. Spins are parallel out to 6.21 Å, and opposed in all of the Mn–Mn pairs at 6.23 Å and in none at 6.45 Å. The spins form (100) layers 2.6 to 5.2 Å apart, two up and two down.", "This is the lowest state found from 18 collinear starts. The list's distances and energies, per Mn, are from rougher runs with fewer k-points, on the structure relaxed from parallel spins. With the full k-points, and relaxed only where that promised a gain, this state lies 0.5 meV per Mn below parallel spins. Relaxing this order promised next to no gain, so its structure is the one to which the parallel start relaxed. The gap depends on the order: in r²SCAN+U+rVV10 and on the same k-points, another state, with a net moment of 10.0 μB per formula unit, has a gap that is 0.06 eV narrower. In the rougher runs, an opposed order at +0.7 meV per Mn has a gap in r²SCAN+U+rVV10 that is 0.16 eV wider than parallel spins'. The list leaves out further states, from +0.7 up."]}}